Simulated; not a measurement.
{"formula": "Pt12Ga3Sn", "space_group": "P4/mmm", "property": "relaxed structure and formation energy", "method": {"name": "r²SCAN", "program": "our DFT code", "known_error": "On alloys and other crystals with few anions or none in our tests, it missed measured formation enthalpies by 0.05 eV per atom and volumes by 1.5% on average. Its competing phases and elements may have used any of our builds. Put on one zero, their energies agreed within 0.13 meV per atom in nine of ten, but about one magnetic run in fifty ended in another state."}, "notes": ["A learned potential took the relaxation's first steps, and DFT finished it. No distortion of lower symmetry was looked for, except any that an order of spins or orbitals brings, so the crystal may be unstable against one.", "The values with spin–orbit coupling rest on a further run, with no atom moved. All the others leave it out. In our tests on six compounds, our DFT code and VASP differed by 0.01 eV per atom on average in the coupling's effect on the formation energy.", "The hull is built from a list of measured and predicted phases of these elements, in the same method. Most of those were relaxed by a learned potential and then loosely by DFT, which in a few left the potential's cell as it was.", "In our tests the cohesive energies of 22 transition metals missed by 0.4 eV per atom on average, and a compound carries its elements' errors in proportion.", "The states at the Fermi level are averaged over about 0.1 eV.", "A label such as Pt1 counts that element's sites, in the structure's order.", "The formation energy is relative to fcc Pt, α-Ga and grey Sn.", "Our list of phases has no other structure of this formula, so none was compared.", "r²SCAN puts grey tin, the reference for Sn, about 0.1 eV per atom too far below white tin, the metal (against the real difference in Mehl et al., arXiv:2010.07168). So a metal's formation energy can be about 0.1 eV too high for each Sn atom, as our fit to measured intermetallics also finds, with a wide scatter. That changes its energy above the hull only where elemental Sn is a competing phase."], "structure": {"cell": {"a": 3.937, "c": 15.754}, "sites": [["Pt", "1a", 0, 0, 0], ["Pt", "1b", 0, 0, 0.5], ["Pt", "2g", 0, 0, 0.2461], ["Pt", "4i", 0, 0.5, 0.123], ["Pt", "4i", 0, 0.5, 0.3684], ["Ga", "1c", 0.5, 0.5, 0], ["Ga", "2h", 0.5, 0.5, 0.2443], ["Sn", "1d", 0.5, 0.5, 0.5]], "relaxed_in": "r²SCAN", "before_relaxation": {"source": "a calculated one from the Alexandria database", "space_group": "P4/mmm", "cell": {"a": 3.979, "c": 15.855}, "sites": [["Pt", "1a", 0, 0, 0], ["Pt", "1b", 0, 0, 0.5], ["Pt", "2g", 0, 0, 0.2462], ["Pt", "4i", 0, 0.5, 0.1231], ["Pt", "4i", 0, 0.5, 0.3684], ["Ga", "1c", 0.5, 0.5, 0], ["Ga", "2h", 0.5, 0.5, 0.2445], ["Sn", "1d", 0.5, 0.5, 0.5]]}}, "values": {"formation_energy_eV_per_atom": -0.446, "energy_above_hull_meV_per_atom": 12, "cohesive_energy_eV_per_atom": 5.44, "band_gap_eV": 0.0, "states_at_fermi_level_per_eV_per_atom": 0.55, "unenhanced_sommerfeld_coefficient_mJ_per_K2_per_mol_of_atoms": 1.3, "density_g_per_cm3": 18.15, "volume_Å3_per_atom": 15.26, "magnetic_order": "none", "formation_energy_with_spin_orbit_eV_per_atom": -0.416, "band_gap_with_spin_orbit_eV": 0.0, "states_at_fermi_level_with_spin_orbit_per_eV_per_atom": 0.47, "dimensions_of_bonding": 3, "is_polar": false, "nearest_neighbours_Å": {"Pt–Ga": 2.74, "Pt–Pt": 2.75, "Pt–Sn": 2.78}, "neighbours": {"Pt1 and Pt3": "8 Pt at 2.75 to 2.76 Å and 4 Ga at 2.78 Å [cuboctahedron]", "Pt2": "4 Sn at 2.78 Å and 8 Pt at 2.86 Å [cuboctahedron]", "Pt4": "4 Ga (2 at 2.74 and 2 at 2.76 Å) and 8 Pt (4 at 2.76 and 4 at 2.78 Å) [cuboctahedron]", "Pt5": "8 Pt (2 at 2.75, 4 at 2.78 and 2 at 2.86 Å), 2 Ga at 2.77 Å and 2 Sn at 2.86 Å [cuboctahedron]", "Ga1 and Ga2": "12 Pt at 2.74 to 2.78 Å [cuboctahedron]", "Sn": "12 Pt (4 at 2.78 and 8 at 2.86 Å) [cuboctahedron]"}, "shortest_distances_of_other_pairs_Å": {"Ga–Ga": 3.85, "Sn–Sn": 3.94}, "lowest_mixture_of_other_formulas": [{"formula": "Pt3Ga", "space_group": "P4/mbm", "share_of_atoms": 0.625, "formation_energy_eV_per_atom": -0.48, "structure_is_from": "the Materials Project"}, {"formula": "Pt9GaSn2", "space_group": "P4/mmm", "share_of_atoms": 0.375, "formation_energy_eV_per_atom": -0.422, "structure_is_from": "Alexandria"}], "energy_above_that_mixture_meV_per_atom": 12}, "notes_on_the_results": {"notes": ["The relaxed crystal is itself among the listed phases, one from Alexandria.", "No lower state came from starting with parallel spins."]}, "run_times": {"relaxation_and_ground_state": ["The learned potential PET-MAD, first guess at the structure, which DFT may not use (16 atoms): 15 s on 4 vCPUs (AMD EPYC).", "Our DFT code, r²SCAN single point, 2 runs (16 atoms): 9 s (243 k-points, light settings) and 38 s (32 k-points, spin-polarised) on 4 vCPUs.", "Our DFT code, r²SCAN single point, 3 runs (16 atoms): from 12 s (864 k-points) to 22 s (243 k-points, spin-polarised, light settings) on 16 vCPUs, summing to 48 s.", "Our DFT code, r²SCAN relaxation (16 atoms, 196 k-points, 4 steps): 14 s on 16 vCPUs (AMD EPYC).", "Our DFT code, r²SCAN single point with band energies (16 atoms, 196 k-points, bands at 111 k-points): 10 s on 16 vCPUs (AMD EPYC).", "Our DFT code, r²SCAN single point with density of states (16 atoms, 98 k-points, 784-point k-mesh for the density of states): 22 s on 16 vCPUs (Intel Xeon).", "Our DFT code, r²SCAN+SOC single point with density of states (16 atoms, 98 k-points, 784-point k-mesh for the density of states): 61 s on 16 vCPUs (Intel Xeon).", "Together these used 45 vCPU-minutes."]}}